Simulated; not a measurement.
{"formula": "MoTe2", "space_group": "P6_3/mmc", "property": "surface energy and band edges", "of": {"face": "(0 0 0 1)", "termination": "Te, with Mo at 1.79 Å beneath it as cut"}, "method": {"name": "r²SCAN+rVV10 on a slab, with HSE06 for the band edges that are marked so", "program": "dft", "known_error": "In our tests on ten faces, ionisation energies were on average 0.4 eV off in HSE06 and 0.8 in r²SCAN, and up to 1.1 and 1.7 too low (MgO), and seven faces' affinities 0.3 and 0.4 eV off on average, and up to 0.9 and 1.2; the surface energy is untested."}, "notes": ["Layers, chains or molecules can stay where the learned potential left them, with forces under the limit, so the outer atoms' moves are unsure.", "The cut breaks no bond between nearest neighbours.", "The slab is bare and stoichiometric. A learned potential (PET-OMat) chose its cut and starting positions, from which r²SCAN+rVV10 relaxed it, with its middle held. A reconstruction may have been missed.", "The values leave out spin–orbit coupling.", "The remaining notes are on the crystal's structure and ground state.", "Without spin–orbit coupling, a narrow gap in r²SCAN+rVV10 of a compound of Sb, Te, Hg or Tl can be too wide as well as too narrow."], "values": {"surface_energy_J_per_m2": 0.19, "cleavage_energy_meV_per_A2": 23.9, "ionisation_energy_eV": 4.94, "electron_affinity_eV": 4.07, "ionisation_energy_hse06_eV": 5.07, "electron_affinity_hse06_eV": 3.89, "gap_at_face_eV": 0.87, "tensile_surface_stress_averaged_over_directions_N_per_m": 0.0, "outer_atoms_move_out_from_slab_middle_A": {"Te": 0.0}}, "measured": ["Measured on Te2Mo (P63/mmc): electron affinity 4.14 eV (film, 5.6 nm, UPS valence edge combined with the Tauc gap).", "Measured: ionisation energy 4.9 eV ((0001) face, photoemission)."], "structure": {"cell": {"a": 3.542, "c": 14.18}, "sites": [["Mo", "2c", "1/3", "2/3", 0.25], ["Te", "4f", "1/3", "2/3", 0.6234]], "relaxed_in": "r²SCAN+rVV10", "starting_structure": "a measured one from the Crystallography Open Database", "slab": {"atoms": 12, "thickness_A": 28.4, "surface_cell": {"a": 3.54, "b": 3.54, "gamma": 120.0}}}, "ground_state": {"method": "r²SCAN+rVV10", "program": "dft", "energy_above_hull_meV_per_atom": 0, "magnetic_order": "none"}, "run_times": {"this_property": ["The learned potential PET-OMat, first guess at the structure, which DFT may not use (6 atoms): 13 s on 4 vCPUs (AMD EPYC).", "The learned potential PET-OMat, screening and relaxations of candidate slabs (at most 128 atoms, 14 faces): 4.5 min on 16 vCPUs (AMD EPYC).", "r²SCAN+rVV10 relaxation in a fixed cell (6 atoms, 49 k-points, cell with vacuum, 3 steps): 22 s on 4 vCPUs (AMD EPYC).", "r²SCAN+rVV10 relaxation in a fixed cell (12 atoms, 49 k-points, cell with vacuum, 2 steps): 12 s on 16 vCPUs (AMD EPYC).", "r²SCAN+rVV10 single point, 4 runs: from 10 s (6 atoms, 64 k-points, cell with vacuum) to 23 s (12 atoms, 64 k-points, cell with vacuum) on 4 vCPUs, summing to 59 s.", "r²SCAN+rVV10 single point with band energies (12 atoms, 64 k-points, bands at 19 k-points, cell with vacuum): 10 s on 16 vCPUs (AMD EPYC).", "r²SCAN+rVV10 single point with band energies (6 atoms, 128 k-points, bands at 1 k-point): 6 s on 4 vCPUs (AMD EPYC).", "HSE06 single point with band energies (6 atoms, 128 k-points, bands at 2 k-points): 33 s on 16 vCPUs (Intel Xeon).", "HSE06 single point, 2 runs (6 atoms): 11 s (25 k-points, cell with vacuum) and 20 s (128 k-points) on 16 vCPUs.", "Together these used 1.7 vCPU-hours."]}}